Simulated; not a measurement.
{"formula": "Rb2PdSe2", "space_group": "Immm", "property": "refractive index and optical absorption", "method": {"name": "r²SCAN+rVV10 by independent particles, moved to HSE06's gap, without excitons, local fields, phonons or spin–orbit coupling", "program": "dft", "known_error": "In our tests on 54 crystals with direct gaps over 1.2 eV, it missed the refractive index measured below the gap by 3% on average, while Abbe numbers were about a quarter too high, and absorption near the edge was often only half the measured."}, "notes": ["The onsets share the error of HSE06's gap. In our tests on nine compounds of Pd, Pt or Ir without moments, none an oxide, fluoride or chloride, HSE06 missed the measured gap by 0.3 eV on average, either way.", "Coordinates of k are in the reciprocal axes of the conventional cell.", "The remaining notes are on the crystal's structure and ground state.", "The gap in r²SCAN+rVV10 is typically 20 to 30% too narrow, by our tests."], "caution": "The crystal's structure or ground state is in some doubt; see the notes after the results.", "values": {"refractive_index_at_long_wavelengths": 2.38, "electronic_permittivity": 5.64, "refractive_index_at_589_nm": 2.66, "refractive_index_at_589_nm_by_polarisation": {"along a": 3.17, "along b": 2.64, "along c": 2.07}, "birefringence_at_long_wavelengths": 0.719, "birefringence_at_589_nm": 1.103, "abbe_number": null, "onset_of_direct_absorption_at_1_per_μm_eV": 2.52, "onset_above_band_gap_eV": 0.69, "onset_of_direct_absorption_at_10_per_μm_eV": 2.85, "direct_absorption_at_589_nm_per_μm": 0, "efficiency_of_an_ideal_solar_cell_0.5_μm_thick_by_direct_absorption_percent": 7.8}, "structure": {"cell": {"a": 3.786, "b": 7.589, "c": 10.032}, "sites": [["Rb", "4i", 0, 0, 0.3054], ["Pd", "2b", 0, 0.5, 0.5], ["Se", "4g", 0, 0.2147, 0]], "relaxed_in": "r²SCAN+rVV10", "starting_structure": "a calculated one from the Materials Project"}, "ground_state": {"method": "r²SCAN+rVV10", "program": "dft", "energy_above_hull_meV_per_atom": 0, "magnetic_order": "none"}, "notes_on_the_results": {"notes": ["Every transition is moved up by 0.85 eV, which makes the least direct gap 2.48 eV, as in HSE06. The band gap in HSE06 is 1.83 eV, and without phonons nothing is absorbed between the two.", "The transition across r²SCAN+rVV10's least direct gap, at the zone-boundary point k = (0.5, 0.5, 0.5), is forbidden or nearly so: its Kane energy 2|p|²/m is under 0.01 eV. The first transition at that point whose mean Kane energy is 1 eV or more lies 2.05 eV higher.", "Some polarisation reaches 1 per μm at 2.49 eV, and at 2.59 eV all of them do, a spread of 0.10 eV. By axis, it is first reached at 2.59 eV along a, 2.49 eV along b and 2.55 eV along c.", "Up to 9 eV, the mean ε₂, smoothed, has peaks of 9.2 at 3.3 eV, 4.9 at 4.1 eV and 5.6 at 6.1 eV.", "The mean index rises by 0.4042 from 656 to 486 nm, for an Abbe number of 4.1, which doesn't count, since the crystal absorbs at or near those wavelengths.", "Sunlight (AM1.5G) offers 18.9 mA/cm² above the band gap of 1.83 eV, of which a film 500 nm thick on a mirror, with no reflection at its front, absorbs 5.7 by direct transitions. With only the radiative loss of a perfect absorber with that gap, a film's efficiency would be 7.8%. With so indirect a gap a real film also absorbs with a phonon's help, as silicon does, and could be far more efficient.", "The remaining notes are on the crystal's structure and ground state.", "Learned potentials relaxed some other structures of this formula and put them higher, and DFT didn't calculate them, so one may still be lower."]}, "run_times": {"this_property": ["HSE06 single point with band energies (5 atoms, 135 k-points, bands at 9 k-points): 21 s on 16 vCPUs (AMD EPYC).", "r²SCAN+rVV10 single point with independent-particle optics, 2 runs (5 atoms, 135 k-points): 11 s (1 k-point for the optics, 15 empty bands) and 77 s (32 empty bands) on 4 vCPUs (AMD EPYC).", "Together these used 11 vCPU-minutes."]}}